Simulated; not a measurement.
{"formula": "HfMnAs", "space_group": "Pnma", "property": "relaxed structure and formation energy", "method": {"name": "r²SCAN", "program": "dft", "known_error": "On magnetic metals in our tests, it missed measured formation enthalpies by 0.08 eV per atom and volumes by 2% on average. Its competing phases and elements may have used any of our builds. Put on one zero, their energies agreed within 0.13 meV per atom in nine of ten, but about one magnetic run in fifty ended in another state."}, "notes": ["A learned potential took the relaxation's first steps, and DFT finished it. No distortion of lower symmetry was looked for, except any that an order of spins or orbitals brings, so the crystal may be unstable against one.", "The values with spin–orbit coupling rest on a further run, with no atom moved and the spins started along c. All the others leave it out.", "The hull is built from a list of measured and predicted phases of these elements, in the same method. Most of those were relaxed by a learned potential and then loosely by DFT, which in a few left the potential's cell as it was.", "In our tests the cohesive energies of 22 transition metals missed by 0.4 eV per atom on average, and a compound carries its elements' errors in proportion.", "The states at the Fermi level are averaged over about 0.1 eV.", "r²SCAN can give a metal moments that are too large, or that the real one lacks, and can choose the wrong order."], "structure": {"cell": {"a": 6.587, "b": 3.699, "c": 7.849}, "sites": [["Hf", "4c", 0.039, 0.25, 0.1697], ["Mn", "4c", 0.1365, 0.25, 0.5603], ["As", "4c", 0.2613, 0.25, 0.8668]], "relaxed_in": "r²SCAN", "before_relaxation": {"source": "a calculated one, made by putting other elements into a structure from the Materials Project or the Crystallography Open Database and relaxing it with the learned potential PET-OMat", "space_group": "Pnma", "cell": {"a": 6.575, "b": 3.739, "c": 7.666}, "sites": [["Hf", "4c", 0.0333, 0.25, 0.1749], ["Mn", "4c", 0.1349, 0.25, 0.5587], ["As", "4c", 0.263, 0.25, 0.8698]]}}, "values": {"formation_energy_eV_per_atom": -0.762, "energy_above_hull_meV_per_atom": 5, "cohesive_energy_eV_per_atom": 4.92, "band_gap_eV": 0.0, "states_at_fermi_level_per_eV_per_atom": 0.56, "unenhanced_sommerfeld_coefficient_mJ_per_K2_per_mol_of_atoms": 1.33, "density_g_per_cm3": 10.71, "volume_Å3_per_atom": 15.93, "magnetic_order": "antiferromagnetic", "kind_of_order_is_decided_in_this_method": true, "net_moment_μB_per_formula_unit": 0.0, "formation_energy_with_spin_orbit_eV_per_atom": -0.763, "band_gap_with_spin_orbit_eV": 0.0, "states_at_fermi_level_with_spin_orbit_per_eV_per_atom": 0.55, "dimensions_of_bonding": 3, "is_polar": false, "nearest_neighbours_Å": {"Mn–As": 2.49, "Hf–As": 2.72}, "neighbours": {"Hf": "5 As (2 at 2.72, 2 at 2.75 and 1 at 2.79 Å), 6 Mn at 2.95 to 3.21 Å and 4 Hf (2 at 3.28 and 2 at 3.53 Å)", "Mn": "4 As (2 at 2.49 and 2 at 2.54 Å), 2 Mn at 2.75 Å and 6 Hf at 2.95 to 3.21 Å [MnAs₄ tetrahedron, angles 96 to 119°]", "As": "4 Mn (2 at 2.49 and 2 at 2.54 Å) and 5 Hf (2 at 2.72, 2 at 2.75 and 1 at 2.79 Å)"}, "lowest_mixture_of_other_formulas": [{"formula": "HfAs", "space_group": "P6_3/mmc", "share_of_atoms": 0.667, "formation_energy_eV_per_atom": -1.151, "structure_is_from": "the Materials Project"}, {"formula": "Mn", "share_of_atoms": 0.333}], "energy_above_that_mixture_meV_per_atom": 5}, "notes_on_the_results": {"notes": ["Through its 5 As, Hf shares edges with 6 Hf and 6 Mn, and corners with 8 Hf (Hf–As–Hf 137 to 138°) and 8 Mn. Through its 4 As, Mn shares edges with 6 Hf and 2 Mn, and corners with 8 Hf and 8 Mn (Mn–As–Mn 96 to 132°).", "The formation energy is relative to hcp Hf, antiferromagnetic δ-Mn (lower in r²SCAN than its usual form) and black As (not its usual form).", "Another structure of this formula, one built by analogy with a form of TiMnAs, in space group P-62m, lies 15 meV per atom above the crystal.", "The relaxed crystal is itself among the listed phases, one built by analogy with a form of HfFeAs.", "Against the structure on which the magnetic orders were first compared, the lowest one's relaxation shifts atoms by up to 0.05 Å."]}, "run_times": {"relaxation_and_ground_state": ["The learned potential PET-OMat, first guess at the structure, which DFT may not use (12 atoms): 7 s on 4 vCPUs (Intel Xeon).", "r²SCAN single point, 12 runs: from 11 s (12 atoms, 240 k-points, light settings) to 4.2 min (48 atoms, 64 k-points, spin-polarised, light settings) on 4 vCPUs, summing to 14 min.", "r²SCAN single point, 10 runs (spin-polarised): from 10 s (12 atoms, 224 k-points, light settings) to 63 s (24 atoms, 135 k-points, light settings) on 16 vCPUs, summing to 4.5 min.", "r²SCAN single point, 3 runs (24 atoms, spin-polarised, light settings): from 3 s (120 k-points) to 3 s (128 k-points) on one H100 GPU, summing to 10 s.", "r²SCAN relaxation, 2 runs (12 atoms, spin-polarised, 6 steps): 27 s (200 k-points) and 30 s (216 k-points) on 16 vCPUs (AMD EPYC).", "r²SCAN relaxation (12 atoms, 200 k-points, spin-polarised, 5 steps): 2.3 min on 4 vCPUs (Intel Xeon Platinum 8488C).", "r²SCAN single point with band energies (12 atoms, 480 k-points, bands at 324 k-points, spin-polarised): 61 s on 16 vCPUs (AMD EPYC).", "r²SCAN single point with density of states (12 atoms, 108 k-points, 864-point k-mesh for the density of states, spin-polarised): 81 s on 4 vCPUs (Intel Xeon 6975P-C).", "r²SCAN+SOC single point with density of states (12 atoms, 108 k-points, 864-point k-mesh for the density of states): 5.2 min on 16 vCPUs (AMD EPYC).", "Together these used 4.3 vCPU-hours and 10 s of an H100."]}}